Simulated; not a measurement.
{"formula": "Hf3Au4Sn4", "space_group": "I-42m", "property": "refractive index and optical absorption", "method": {"name": "r²SCAN by independent particles, moved to HSE06's gap, without excitons, local fields, phonons or spin–orbit coupling", "program": "dft", "known_error": "In our tests on 54 crystals with direct gaps over 1.2 eV, it missed the refractive index measured below the gap by 3% on average, while Abbe numbers were about a quarter too high, and absorption near the edge was often only half the measured."}, "notes": ["If p, d or f levels of Au form a band edge, spin–orbit coupling mixes them, which can brighten a weak or forbidden transition, though not one that parity forbids.", "The remaining notes are on the crystal's structure and ground state.", "In an intermetallic compound, boride, carbide or silicide of a transition metal, the gap in r²SCAN can be too wide as well as too narrow."], "caution": "Some of these results are doubtful; see the notes after them.", "structure": {"cell": {"a": 6.422, "c": 12.789}, "sites": [["Hf", "2a", 0, 0, 0], ["Hf", "4d", 0, 0.5, 0.25], ["Au", "8i", 0.2374, 0.2374, 0.1283], ["Sn", "4c", 0, 0.5, 0], ["Sn", "4e", 0, 0, 0.2666]], "relaxed_in": "r²SCAN", "starting_structure": "a calculated one from the Open Quantum Materials Database"}, "values": {"refractive_index_at_long_wavelengths": 4.28, "electronic_permittivity": 18.3, "refractive_index_at_589_nm": 5.8, "refractive_index_at_589_nm_by_polarisation": {"across c": 5.65, "along c": 6.09}, "birefringence_at_long_wavelengths": 0.028, "birefringence_at_589_nm": 0.443, "abbe_number": null, "onset_of_direct_absorption_at_1_per_μm_eV": 1.32, "onset_above_band_gap_eV": 0.76, "onset_of_direct_absorption_at_10_per_μm_eV": 1.63, "direct_absorption_at_589_nm_per_μm": 63, "efficiency_of_an_ideal_solar_cell_0.5_μm_thick_by_direct_absorption_percent": 9.2}, "ground_state": {"method": "r²SCAN", "program": "dft", "energy_above_hull_meV_per_atom": 0, "magnetic_order": "none"}, "notes_on_the_results": {"notes": ["Every transition is moved up by 0.16 eV, which makes the least direct gap 1.28 eV, as in HSE06. The band gap in HSE06 is 0.56 eV, and without phonons nothing is absorbed between the two.", "The transition across r²SCAN's least direct gap, at Γ, is weak: its Kane energy 2|p|²/m is 0.02 eV, as a mean over polarisations (0.02 across c and 0.00 along c). That is summed over the 2 transitions within about 0.03 eV of the lowest. The first transition at that point whose mean Kane energy is 1 eV or more lies 0.96 eV higher.", "The polarisations' onsets lie close together: their spread, from where one reaches 1 per μm to where all do, is 0.07 eV.", "Up to 8 eV, the mean ε₂, smoothed by 0.1 eV, has a peak of 31 at 2.2 eV.", "Light of 589 nm lies above the direct gap, so the index there is the real part of a complex one, which we haven't tested and which can change fast with the wavelength. The mean index doesn't rise from 656 nm to 486, where it is 6.36 and 3.98, so it has no Abbe number.", "Sunlight (AM1.5G) offers 64.1 mA/cm² above the band gap of 0.56 eV, of which a film 500 nm thick on a mirror, with no reflection at its front, absorbs 35.3 by direct transitions. With only the radiative loss of a perfect absorber with that gap, a film's efficiency would be 9.2%. With so indirect a gap a real film also absorbs with a phonon's help, as silicon does, and could be far more efficient.", "Spin–orbit coupling, which is left out, narrows the least direct gap by 0.10 eV, and may move the onsets by as much.", "The onsets share the error of HSE06's gap. In our tests on 27 semiconductors to which it gave under 1 eV, HSE06 missed the measured gap by 0.2 eV on average."]}, "run_times": {"this_property": ["HSE06 single point with band energies (11 atoms, 75 k-points, bands at 6 k-points): 47 s on 16 vCPUs (AMD EPYC).", "r²SCAN single point with independent-particle optics (11 atoms, 147 k-points, 169 bands, k·p interpolation between the k-points): 76 s on 4 vCPUs (AMD EPYC).", "r²SCAN single point with independent-particle optics (11 atoms, 147 k-points, 1 k-point for the optics, 32 empty bands): 36 s on 4 vCPUs (AMD EPYC).", "Together these used 20 vCPU-minutes."]}}